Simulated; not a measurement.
{"formula": "Sr2MnMoO6", "space_group": "P1", "property": "relaxed structure and formation energy", "method": {"name": "r²SCAN+U (U = 1.7 eV on Mn and 2.7 eV on Mo)", "program": "dft", "known_error": "On oxides and halides with a U in our tests, it missed measured formation enthalpies by 0.03 eV per atom and volumes by 1% on average. Its competing phases and elements may have used any of our builds. Put on one zero, their energies agreed within 0.13 meV per atom in nine of ten, but about one magnetic run in fifty ended in another state."}, "notes": ["DFT took every step of the relaxation. No distortion of lower symmetry was looked for, except any that an order of spins or orbitals brings, so the crystal may be unstable against one.", "The hull is built from a list of measured and predicted phases of these elements, in the same method. Most of those were relaxed by a learned potential and then loosely by DFT, which in a few left the potential's cell as it was.", "The energies of the metals with a U, and of O₂, F₂ and Cl₂, each have a shift that is fitted to measured formation enthalpies.", "A label such as Sr1 counts that element's sites, in the structure's order.", "The formation energy is relative to fcc Sr (ferromagnetic in r²SCAN, unlike the real metal; the moments lower that metal by about 8 meV per Sr atom), Mn's fitted energy, Mo's fitted energy and O₂'s fitted energy.", "Its gap is called direct or indirect in the zone of the magnetic cell, which is twice as large as the crystal's primitive cell and folds its bands.", "The gap in r²SCAN+U may be too narrow, but a U on Mo or W can also open a gap in a crystal that is really a metal.", "r²SCAN+U can choose the wrong magnetic order, or give one to a crystal that really has none."], "caution": "Some of these results are doubtful; see the notes after them.", "values": {"formation_energy_eV_per_atom": -2.64, "energy_above_hull_meV_per_atom": 11, "band_gap_eV": 0.71, "gap_is_direct": false, "least_direct_gap_eV": 0.96, "density_g_per_cm3": 5.56, "volume_Å3_per_atom": 12.61, "magnetic_order": "antiferromagnetic", "kind_of_order_is_decided_in_this_method": true, "net_moment_μB_per_formula_unit": 0.0, "dimensions_of_bonding": 3, "is_polar": true, "nearest_neighbours_Å": {"Mo–O": 1.86, "Mn–O": 1.9, "Sr–O": 2.51}, "neighbours": {"Sr1": "10 O at 2.51 to 3.04 Å [1 more O at 3.20 Å]", "Sr2": "11 O at 2.52 to 3.18 Å [1 more O at 3.30 Å]", "Sr3 and Sr4": "12 O at 2.51 to 3.19 Å [distorted SrO₁₂ cuboctahedron]", "Mn1": "6 O (4 at 1.90 to 1.98 and 2 at 2.23 to 2.26 Å) [MnO₆ octahedron, uneven bonds]", "Mn2": "6 O at 2.06 to 2.18 Å [MnO₆ octahedron, angles 86 to 92°]", "Mo1": "6 O at 1.89 to 2.11 Å [MoO₆ octahedron, uneven bonds, angles 85 to 96°]", "Mo2": "6 O at 1.86 to 2.02 Å [MoO₆ octahedron, angles 86 to 95°]", "O1 and O3": "1 Mo at 1.86 to 1.93 Å, 1 Mn at 2.06 to 2.17 Å (Mo–O–Mn 157°) and 4 Sr (2 at 2.51 to 2.76 and 2 at 3.13 to 3.20 Å)", "O2 and O6": "1 Mo at 1.89 to 1.94 Å, 1 Mn at 2.08 to 2.26 Å (Mo–O–Mn 169°) and 4 Sr at 2.61 to 3.07 Å", "O4 and O10": "1 Mo at 1.87 to 1.89 Å, 1 Mn at 2.18 to 2.23 Å (Mo–O–Mn 168 to 169°) and 4 Sr (3 at 2.62 to 2.84 and 1 at 3.01 to 3.19 Å)", "O5, O7 and O12": "1 Mn at 1.90 to 1.98 Å, 1 Mo at 2.01 to 2.10 Å (Mn–O–Mo 164 to 173°) and 4 Sr at 2.60 to 3.09 Å", "O8 and O9": "1 Mo at 1.89 to 1.91 Å, 1 Mn at 2.10 to 2.11 Å (Mo–O–Mn 150 to 154°) and 3 Sr (2 at 2.51 to 2.63 and 1 at 3.03 to 3.04 Å)", "O11": "1 Mn at 1.90 Å, 1 Mo at 2.11 Å (Mn–O–Mo 163°) and 4 Sr (3 at 2.55 to 2.79 and 1 at 3.13 Å)"}, "shortest_distances_of_other_pairs_Å": {"Sr–Mn": 3.31, "Sr–Mo": 3.34, "Sr–Sr": 3.79, "Mn–Mo": 3.88}, "lowest_mixture_of_other_formulas": [{"formula": "Sr2Mn2O5", "space_group": "Pbam", "share_of_atoms": 0.45, "formation_energy_eV_per_atom": -2.611, "structure_is_from": "the Materials Project"}, {"formula": "SrMoO4", "space_group": "I4_1/a", "share_of_atoms": 0.3, "formation_energy_eV_per_atom": -2.678, "structure_is_from": "the Materials Project"}, {"formula": "SrMoO3", "space_group": "P-1", "share_of_atoms": 0.25, "formation_energy_eV_per_atom": -2.637, "structure_is_from": "the Materials Project"}], "energy_above_that_mixture_meV_per_atom": -2, "lower_form_from_a_second_start": {"space_group": "C2/m", "cell": {"a": 9.769, "b": 5.643, "c": 5.71, "beta": 125.4}, "sites": [["Sr", "4i", 0.2499, 0, 0.7438], ["Mn", "2a", 0, 0, 0], ["Mo", "2d", 0, 0.5, 0.5], ["O", "4i", 0.2646, 0, 0.1951], ["O", "8j", 0.0375, 0.2612, 0.3032]]}}, "measured": ["Measured on Sr2MnMoO6 ((NH4)3FeF6 type, Fm-3m): density 5.516 g/cm³ (X-ray density).", "Measured on Sr2MnMoO6 (P21/c): volume 12.81 Å³/atom (diffraction)."], "structure": {"cell": {"a": 5.591, "b": 5.678, "c": 9.78, "alpha": 73.02, "beta": 72.82, "gamma": 59.67}, "sites": [["Sr", "1a", 0, 0, 0], ["Sr", "1a", 0.2309, 0.2261, 0.2698], ["Sr", "1a", 0.4816, 0.4804, 0.5346], ["Sr", "1a", 0.7431, 0.7534, 0.7556], ["Mn", "1a", 0.1147, 0.1161, 0.6403], ["Mn", "1a", 0.6153, 0.6168, 0.1389], ["Mo", "1a", 0.3666, 0.3753, 0.8978], ["Mo", "1a", 0.8581, 0.8536, 0.3837], ["O", "1a", 0.0199, 0.5354, 0.0318], ["O", "1a", 0.0144, 0.9531, 0.4912], ["O", "1a", 0.1932, 0.6937, 0.2559], ["O", "1a", 0.2125, 0.2923, 0.7808], ["O", "1a", 0.2674, 0.757, 0.7556], ["O", "1a", 0.4556, 0.0231, 0.0291], ["O", "1a", 0.4895, 0.0271, 0.5205], ["O", "1a", 0.5613, 0.4808, 0.9765], ["O", "1a", 0.6654, 0.7341, 0.3092], ["O", "1a", 0.7513, 0.1901, 0.2542], ["O", "1a", 0.7509, 0.1988, 0.7541], ["O", "1a", 0.9653, 0.4912, 0.5216]], "relaxed_in": "r²SCAN+U (U = 1.7 eV on Mn and 2.7 eV on Mo)", "before_relaxation": {"source": "a calculated one from the Materials Project", "space_group": "P1", "cell": {"a": 5.597, "b": 5.699, "c": 9.809, "alpha": 74.6, "beta": 73.64, "gamma": 60.7}, "sites": [["Sr", "1a", 0, 0, 0], ["Sr", "1a", 0.2381, 0.2426, 0.2606], ["Sr", "1a", 0.484, 0.494, 0.5239], ["Sr", "1a", 0.7416, 0.7575, 0.7624], ["Mn", "1a", 0.1159, 0.1238, 0.6378], ["Mn", "1a", 0.6159, 0.6239, 0.1374], ["Mo", "1a", 0.3685, 0.3781, 0.8867], ["Mo", "1a", 0.8601, 0.8699, 0.3893], ["O", "1a", 0.0293, 0.5237, 0.032], ["O", "1a", 0.0381, 0.9775, 0.4913], ["O", "1a", 0.1854, 0.7298, 0.2479], ["O", "1a", 0.1978, 0.2788, 0.776], ["O", "1a", 0.2465, 0.756, 0.7597], ["O", "1a", 0.4774, 0.0119, 0.0091], ["O", "1a", 0.5038, 0.0209, 0.5351], ["O", "1a", 0.5701, 0.4643, 0.9784], ["O", "1a", 0.658, 0.7713, 0.3042], ["O", "1a", 0.7356, 0.2245, 0.2727], ["O", "1a", 0.7416, 0.2249, 0.7358], ["O", "1a", 0.9857, 0.5095, 0.5122]]}}, "notes_on_the_results": {"notes": ["Through its 10 O, Sr1 shares faces with 4 Sr, 2 Mn and 2 Mo, edges with 2 Sr, 2 Mn and 2 Mo, and corners with 9 Sr. Through its 11 O, Sr2 shares faces with 4 Sr, 3 Mn and 3 Mo, edges with 2 Sr, 1 Mn and 1 Mo, and corners with 11 Sr. Through their 12 O, Sr3 and Sr4 each share faces with 6 Sr, 4 Mn and 4 Mo, and corners with 11 Sr. Through its 6 O, Mn1 shares faces with 8 Sr, and corners with 6 Mo. Through its 6 O, Mn2 shares faces with 5 Sr, edges with 3 Sr, and corners with 6 Mo. Through its 6 O, Mo1 shares faces with 6 Sr, edges with 2 Sr, and corners with 6 Mn. Through its 6 O, Mo2 shares faces with 7 Sr, an edge with 1 Sr, and corners with 6 Mn.", "Started from a learned potential's guess instead, DFT relaxes the crystal into another form, with space group C2/m and 12.83 Å³ per atom, which is 8 meV per atom lower. That form is antiferromagnetic, with moments of up to 4.15 μB within atomic spheres.", "Neighbours in that form: Sr has 11 O at 2.50 to 3.08 Å [1 more O at 3.22 Å]. Mn has 6 O at 2.14 Å [MnO₆ octahedron]. Mo has 6 O at 1.92 Å [MoO₆ octahedron]. O1 has 1 Mo at 1.92 Å, 1 Mn at 2.14 Å (Mo–O–Mn 157°) and 3 Sr (1 at 2.50 and 2 at 2.86 Å). O2 has 1 Mo at 1.92 Å, 1 Mn at 2.14 Å (Mo–O–Mn 163°) and 4 Sr (2 at 2.60 to 2.62 and 2 at 3.04 to 3.08 Å). The shortest Sr–Mo distance is 3.44 Å, Sr–Mn 3.45 Å, Sr–Sr 3.96 Å and Mn–Mo 3.98 Å.", "The other values and the later notes are of the crystal, and not of that form.", "The crystal lies 11 meV per atom above another structure of this formula, a measured one (COD 1532956) in space group P2_1/c. That structure has a formation energy of −2.651 eV per atom and 12.8 Å³ per atom, and is listed with 20 atoms in its primitive cell. On its own mesh of k-points, that structure's gap is 1.0 eV in r²SCAN+U (a full calculation may find another magnetic order, and a gap that differs by about 1 eV).", "Occupations of the d shells' natural orbitals, out of 1 for each spin, with U = 1.7 eV on Mn and 2.7 eV on Mo: Mn1, majority 0.99 × 3, 0.98, 0.46 and minority 0.24, 0.13, 0.11, 0.08 × 2; Mn2, majority 0.99 × 3, 0.96, 0.94 and minority 0.11, 0.10, 0.05, 0.04 × 2; Mo1, majority 0.97, 0.41, 0.37, 0.36, 0.35 and minority 0.38 × 2, 0.31 × 2, 0.25; Mo2, majority 0.43, 0.41, 0.40, 0.38, 0.37 and minority 0.42, 0.41, 0.39, 0.38, 0.37.", "The electrons with a U may settle in several states, and this is the lowest that a search found in this cell."]}, "run_times": {"relaxation_and_ground_state": ["The learned potential PET-OMat, first guess at the structure, which DFT may not use (20 atoms): 13 s on 4 vCPUs (AMD EPYC).", "r²SCAN+U single point, 71 runs (spin-polarised): from 12 s (20 atoms, 32 k-points) to 95 s (40 atoms, 84 k-points) on 16 vCPUs (AMD EPYC), summing to 50 min.", "r²SCAN+U search for the lowest filling of the orbitals, 2 runs (20 atoms, 12 k-points, spin-polarised, light settings): 76 s to 2.1 min each on 4 vCPUs (AMD EPYC).", "r²SCAN+U search for the lowest filling of the orbitals (40 atoms, 8 k-points, spin-polarised, light settings): 17 s on 16 vCPUs (AMD EPYC).", "r²SCAN+U relaxation, 7 runs (spin-polarised): from 42 s (20 atoms, 32 k-points, 10 steps) to 2.4 min (40 atoms, 45 k-points, 12 steps) on 16 vCPUs (AMD EPYC), summing to 10 min.", "r²SCAN+U single point with band energies, 3 runs (40 atoms, 84 k-points, spin-polarised): from 2.1 min (bands at 15 k-points) to 5.9 min (bands at 171 k-points) on 16 vCPUs (AMD EPYC), summing to 12 min.", "Together these used 20 vCPU-hours."]}}